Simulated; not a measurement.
{"formula": "SrIn2S4", "space_group": "Cccm", "property": "electronic permittivity and Born charges", "method": {"name": "HSE06 perturbation theory, with the ions held, on the structure from r²SCAN+rVV10", "program": "dft", "known_error": "In our tests of HSE06 on 19 crystals without moments, the electronic permittivity was typically 2% from the measured one, and at worst 35% too low."}, "notes": ["The indices and the reflectance, at normal incidence, hold well below the gap and above the vibrations, and the polarisability is by Clausius and Mossotti's relation. A single permittivity is a mean over directions, and the single index and the reflectance follow from the mean electronic permittivity. The principal indices are listed lowest first, and the birefringence is their spread.", "Tensors have x along a and y in the plane of a and b, and a Born tensor is that of the atom at its site's listed position, with a row for each direction of the field. An element's sites are numbered in the structure's order.", "The structure's stability wasn't tested in HSE06.", "The remaining notes are on the crystal's structure and ground state.", "The gap in r²SCAN+rVV10 is typically 20 to 30% too narrow, by our tests."], "values": {"electronic_permittivity": 5.06, "refractive_index": 2.25, "principal_refractive_indices": [2.146, 2.167, 2.427], "birefringence": 0.281, "reflectance_below_the_gap": 0.148, "electronic_polarisability_Å3_per_formula_unit": 24.7, "electronic_permittivity_tensor": [[5.89, 0, 0], [0, 4.7, 0], [0, 0, 4.6]], "born_charges_e": [{"site": "Sr", "mean": 2.58, "tensor": [[2.07, 0, 0], [0, 2.76, 0], [0, 0, 2.9]]}, {"site": "In", "mean": 2.85, "tensor": [[3.69, -0.09, 0], [0.11, 2.51, 0], [0, 0, 2.35]]}, {"site": "S1", "mean": -2.04, "tensor": [[-2.35, -0.22, 0], [-0.3, -1.63, 0], [0, 0, -2.16]]}, {"site": "S2", "mean": -2.09, "tensor": [[-2.37, 0, 0], [0.1, -2.26, 0], [0, 0, -1.64]]}]}, "structure": {"cell": {"a": 6.543, "b": 10.41, "c": 10.543}, "sites": [["Sr", "4a", 0, 0, 0.25], ["In", "8l", 0.0034, 0.2772, 0], ["S", "8k", 0.25, 0.25, 0.1774], ["S", "8l", 0.2176, 0.9262, 0]], "relaxed_in": "r²SCAN+rVV10", "starting_structure": "a calculated one from the Open Quantum Materials Database"}, "ground_state": {"method": "r²SCAN+rVV10", "program": "dft", "energy_above_hull_meV_per_atom": 16, "magnetic_order": "none"}, "notes_on_the_results": {"notes": ["The remaining notes are on the crystal's structure and ground state.", "The crystal lies 16 meV per atom above another structure of this formula, a measured one (COD 8104369) in space group Fddd."]}, "run_times": {"this_property": ["HSE06 single point (14 atoms, 18 k-points): 22 s on 16 vCPUs (Intel Xeon).", "HSE06 DFPT permittivity and Born charges with their ground state (14 atoms, 18 k-points, further k-points of its own for the field's response): 66 s on 32 vCPUs (Intel Xeon).", "Together these used 41 vCPU-minutes."]}}